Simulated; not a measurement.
{"layers_of": "CN", "formula": "CN", "series": "Only the coverage changes.", "face": "hexagonal MoSi₂(10-11)", "about": "Part of a network of reactions for the thermal atomic layer deposition of MoSi2 on itself. The slab was cut from the crystal at rev-vdW-DF2's lattice (a = 4.612, c = 6.600 Å), and is 6.8 Å thick, with its lowest 45% of atoms held and Si outermost. In rev-vdW-DF2 it had the lowest surface energy, by only 0.7%, of 24 endings of 6 low-index faces that aren't polar, each in its smallest cell, at chemical potentials midway between those of the film's equilibria with its two neighbouring solids. In rev-vdW-DF2's tests of this slab with Cl, CO and an adatom, a finer k-mesh than the energies' moved an energy of adsorption by up to 0.02 eV (1.5%), a wider cell (where the site was the same) by 0.02 eV (1.3%), and more held layers by 0.03 eV (2.0%), where the percentages are of those energies' mean size. The solid MoSi2 of a cycle's reactions is the usual form, against which this one's static energy is +0.028 eV an atom in rev-vdW-DF2. The film is taken to be this form of the crystal, though it may grow in another, or be amorphous.", "method": "Plane-wave PAW DFT in our DFT code. rev-vdW-DF2 made the structures and vibrations, from starts that learned potentials proposed, and r²SCAN+rVV10, optB88-vdW and RPBE are single points on those structures. optB88-vdW is close kin to rev-vdW-DF2, so their agreement shows little. RPBE has no dispersion, so it binds large fragments too weakly, to the slab and to each other. A star marks what is adsorbed. Energies are electronic, with no zero-point energy unless they say so. PET-MAD ran with D3 dispersion. The slab is Mo18Si42, with its lowest 27 atoms held, in a cell of 1.07 nm² by 25 Å, with a dipole correction. Its k-mesh is 2×2 shifted for structures and 3×3 for energies, which are extrapolated from a Gaussian smearing of 0.2 eV. Each energy had a search for lower electronic states. rev-vdW-DF2's also tested for a magnet, and the other methods have spin only where it found one. Each layer is the lowest that was found with every copy whole and touching the slab, and with no atom of the slab over about 1.8 Å from its site. It has to repeat with the cell, so an order that doesn't fit is missed. Copies may not come within bonding distance, of about 1.25 single bonds, except by metal, Si or B atoms, or as bare P. Nothing here tests a layer against breaking up, or against a compound of the film.", "known_errors": ["Against 9 binding energies of H, O and small molecules on Ru, Rh and Ir, derived from measurements, the mean absolute error was 0.33 eV (29% of the mean size) in rev-vdW-DF2, 0.49 (43%) in r²SCAN+rVV10, 0.33 (29%) in optB88-vdW and 0.29 (25%) in RPBE. In rev-vdW-DF2, all of them were too strong. RPBE's error is mostly that of NH₃ and two alkanes, which it binds too weakly or not at all. In rev-vdW-DF2, 7 differences between them of over 0.2 eV (0.61 on average) were 25% off, and 100% had the right sign. So rev-vdW-DF2 missed our pass mark (0.2 eV and 25%, with differences under 50% off and 85% right in sign). Trends between faces are barely tested. No measured case had a halogen, a precursor or a large ligand, or was on Mo or a compound.", "Against the 7 densest layers seen in vacuum on Ru and Rh, the mean absolute error was 0.10 of a layer (17% of the mean size) in rev-vdW-DF2, 0.14 (23%) in r²SCAN+rVV10, 0.10 (17%) in optB88-vdW and 0.08 (14%) in RPBE. Ours end where one more molecule binds by under 30 kT, partly at assumed temperatures, and Cl's and Br's were 56% and 31% too dense in rev-vdW-DF2, though slow sticking may limit the measured ones. Against 2 measured falls of binding with coverage on Ru, the mean absolute error was 0.18 eV (41% of the mean size) in rev-vdW-DF2, 0.15 (34%) in r²SCAN+rVV10, 0.18 (40%) in optB88-vdW and 0.07 (16%) in RPBE. So rev-vdW-DF2 met our pass mark (20% in the layers, and 0.2 eV and 50% in the falls). No measured case was of a large ligand, or on Mo or a compound.", "For 42 random fragments and faces, a search twice as long from another seed differed by 0.010 eV a copy on average over 216 counts (4% of their mean change with coverage), and 0.24 at worst, where no atom of the slab had moved by over 0.8 Å. Where one had, it was 0.037 eV a copy on average over 69 counts (11% of their mean change with coverage), and 0.23 at worst.", "In 54 random cases with no spin in the narrower cells, VASP's r²SCAN+rVV10 gave the changes in a copy's mean energy with coverage within 0.011 eV of this program's on average (2.4% of their mean size), and 0.05 eV at worst."], "search": "At each count the learned potential PET-MAD began 64 to 128 relaxations, of ordered and random arrangements and of changes to the lowest. Another learned potential also ranked the lowest, with short anneals. DFT relaxed up to 7 of each count, and a lower one may exist.", "reaction": "CH4(g) + NH3(g) → CN* + 3.5 H2(g)", "how_to_read": "A further copy's energy is the mean for those added since the row before. Structures have z from the clean slab's highest atom. Only the last listed copy vibrates, with everything else still, and it needn't be a typical one.", "clean_face_in_rev-vdW-DF2": {"sides_Å": [[10.36, 0.0], [-1.12, 10.3]], "repeats_of_its_smallest_cell": 3, "work_function_eV": 5.07, "highest_atoms_Å": "Si 7.35 4.27 -2.24; Si 4.27 0.84 -2.24; Si 0.07 7.71 -2.24; Mo 5.42 5.99 -2.35; Mo 2.34 2.56 -2.35; Mo 8.50 9.43 -2.35; Mo 9.78 3.63 -1.65; Mo 6.70 0.19 -1.65; Mo 2.50 7.06 -1.65; Mo 5.26 3.06 -1.21; Mo 1.06 9.92 -1.21; Mo 8.34 6.49 -1.21; Si 0.32 1.28 -1.00; Si 6.47 8.15 -1.00; Si 3.40 4.71 -1.00; Si 7.66 2.41 -0.60; Si 3.46 9.27 -0.60; Si 0.38 5.84 -0.60; Si 1.50 3.45 0.00; Si 8.78 0.02 0.00; Si 4.57 6.89 0.00; Si 6.31 5.17 0.00; Si 3.23 1.74 0.00; Si 9.38 8.61 0.00"}, "layers": [{"copies": 1, "per_nm²": 0.9, "each_further_copy_eV": {"rev-vdW-DF2": 1.9, "r²SCAN+rVV10": 2.13, "optB88-vdW": 1.79, "RPBE": 2.49, "range": "0.70 eV, 34% of their mean size (0.34 eV without RPBE)", "signs": "agree"}, "in_rev-vdW-DF2": {"copies_by_their_bonds": {"C to 1 Mo and 1 Si; N to 1 Si": 1}, "bonds_to_the_slab_Å": {"C–Mo": "2.05", "C–Si": "2.40", "N–Si": "1.85"}, "mean_bader_charge_e": -1.02, "work_function_eV": 5.08, "largest_move_of_a_slab_atom_Å": 0.99, "the_last_copy's_wavenumbers_cm-1": "164 349 386 387 495 1802", "structure_Å": "C 7.63 5.81 0.55; N 6.90 5.30 1.37"}}, {"copies": 4, "per_nm²": 3.7, "mean_of_all_copies_eV": {"rev-vdW-DF2": 2.16, "r²SCAN+rVV10": 2.39, "optB88-vdW": 2.07, "RPBE": 2.77}, "in_rev-vdW-DF2": {"copies_by_their_bonds": {"C to 1 Mo and 1 Si; N to 1 Si": 3, "C to 1 Mo and 2 Si; N to 2 Si": 1}, "bonds_to_the_slab_Å": {"C–Mo": "2.02 to 2.28", "C–Si": "1.86 to 2.33", "N–Si": "1.80 to 1.85"}, "to_the_nearest_other_copy_Å": "3.81 to 3.91", "mean_bader_charge_e": -1.5, "work_function_eV": 5.16, "largest_move_of_a_slab_atom_Å": 0.88, "the_last_copy_is_bonded": "C to 1 Mo and 1 Si; N to 1 Si", "the_last_copy's_wavenumbers_cm-1": "161 376 383 402 509 1795", "structure_Å": "C 4.63 2.32 0.60; N 3.88 1.87 1.45; C 0.41 9.20 0.58; N -0.35 8.77 1.42; C 9.94 2.25 0.07; N 8.72 1.77 0.64; C 7.72 5.69 0.56; N 6.99 5.20 1.39"}}, {"copies": 6, "per_nm²": 5.6, "mean_of_all_copies_eV": {"rev-vdW-DF2": 2.29, "r²SCAN+rVV10": 2.54, "optB88-vdW": 2.18, "RPBE": 2.85}, "in_rev-vdW-DF2": {"copies_by_their_bonds": {"C to 1 Mo and 1 Si; N to 1 Si": 3, "C to 1 Mo and 3 Si; N to 2 Si": 2, "C to 1 Si": 1}, "bonds_to_the_slab_Å": {"C–Mo": "2.02 to 2.31", "C–Si": "1.85 to 2.42", "N–Si": "1.79 to 1.86"}, "to_the_nearest_other_copy_Å": "3.02 to 3.75", "mean_bader_charge_e": -1.62, "work_function_eV": 5.91, "largest_move_of_a_slab_atom_Å": 1.08, "the_last_copy_is_bonded": "C to 1 Si", "the_last_copy's_wavenumbers_cm-1": "56 57 293 306 414 2178", "structure_Å": "C 4.67 2.41 0.60; N 3.99 1.91 1.48; C 7.65 5.76 0.57; N 6.87 5.34 1.40; C 9.91 2.28 0.06; N 8.72 1.76 0.64; C 2.50 5.58 0.10; N 1.29 5.05 0.68; C 0.44 9.17 0.58; N -0.31 8.72 1.41; C 3.17 7.52 2.31; N 2.86 8.00 3.33"}}, {"copies": 8, "per_nm²": 7.5, "mean_of_all_copies_eV": {"rev-vdW-DF2": 2.33, "r²SCAN+rVV10": 2.59, "optB88-vdW": 2.2, "RPBE": 2.88}, "in_rev-vdW-DF2": {"copies_by_their_bonds": {"C to 1 Mo and 1 Si; N to 1 Si": 3, "C to 1 Mo and 3 Si; N to 2 Si": 2, "C to 1 Si": 2, "C to 1 Mo and 2 Si; N to 1 Mo and 1 Si": 1}, "bonds_to_the_slab_Å": {"C–Mo": "2.02 to 2.46", "C–Si": "1.82 to 2.36", "N–Mo": "2.28", "N–Si": "1.74 to 1.86"}, "to_the_nearest_other_copy_Å": "2.91 to 3.82", "mean_bader_charge_e": -1.63, "work_function_eV": 6.65, "largest_move_of_a_slab_atom_Å": 1.32, "the_last_copy_is_bonded": "C to 1 Mo and 3 Si; N to 2 Si", "the_last_copy's_wavenumbers_cm-1": "339 383 509 680 713 1067", "structure_Å": "C 5.87 9.32 0.17; N 4.65 9.87 0.25; C 9.84 2.36 0.11; N 8.63 1.72 0.68; C 0.47 3.12 2.91; N 0.24 3.00 4.04; C 0.52 9.24 0.60; N -0.11 8.69 1.47; C 3.31 7.57 2.29; N 3.14 8.25 3.23; C 7.63 5.81 0.56; N 6.85 5.39 1.38; C 4.65 2.39 0.56; N 3.91 1.92 1.39; C 2.37 5.41 0.23; N 1.11 4.93 0.72"}}, {"copies": 9, "per_nm²": 8.4, "mean_of_all_copies_eV": {"rev-vdW-DF2": 2.36, "r²SCAN+rVV10": 2.63, "optB88-vdW": 2.21, "RPBE": 2.88}, "in_rev-vdW-DF2": {"copies_by_their_bonds": {"C to 1 Si": 3, "C to 1 Mo and 1 Si; N to 1 Si": 3, "C to 1 Mo and 3 Si; N to 2 Si": 2, "C to 1 Mo and 2 Si; N to 1 Mo and 1 Si": 1}, "bonds_to_the_slab_Å": {"C–Mo": "2.04 to 2.46", "C–Si": "1.83 to 2.32", "N–Mo": "2.25", "N–Si": "1.73 to 1.89"}, "to_the_nearest_other_copy_Å": "2.91 to 3.85", "mean_bader_charge_e": -1.53, "work_function_eV": 7.27, "largest_move_of_a_slab_atom_Å": 1.33, "the_last_copy_is_bonded": "C to 1 Si", "the_last_copy's_wavenumbers_cm-1": "51 65 290 321 439 2199", "structure_Å": "C 5.91 9.42 0.19; N 4.65 9.92 0.21; C 9.78 2.31 0.14; N 8.59 1.69 0.70; C 0.43 3.16 2.90; N 0.20 3.07 4.03; C 0.53 9.20 0.58; N -0.14 8.63 1.41; C 3.28 7.62 2.26; N 3.08 8.35 3.15; C 7.63 5.92 0.57; N 6.85 5.48 1.38; C 4.63 2.42 0.56; N 3.88 1.95 1.38; C 2.35 5.42 0.22; N 1.09 4.93 0.69; C 7.05 10.14 2.94; N 6.90 9.98 4.08"}}, {"copies": 10, "per_nm²": 9.4, "mean_of_all_copies_eV": {"rev-vdW-DF2": 2.57, "r²SCAN+rVV10": 2.85, "optB88-vdW": 2.43, "RPBE": 3.12}, "in_rev-vdW-DF2": {"copies_by_their_bonds": {"C to 1 Si": 3, "C to 1 Mo and 1 Si; N to 1 Si": 2, "C to 1 Mo and 2 Si; N to 1 Mo and 1 Si": 2, "C to 1 Mo and 3 Si; N to 2 Si": 1, "C to 2 Si": 1, "C to 1 Mo and 1 Si": 1}, "bonds_to_the_slab_Å": {"C–Mo": "2.03 to 2.47", "C–Si": "1.81 to 2.35", "N–Mo": "2.21 to 2.26", "N–Si": "1.71 to 1.88"}, "to_the_nearest_other_copy_Å": "2.75 to 3.13", "copies_under_a_slab_atom": 1, "mean_bader_charge_e": -1.41, "work_function_eV": 7.42, "moment_of_the_cell_μB": 0.41, "largest_move_of_a_slab_atom_Å": 1.46, "the_last_copy_is_bonded": "C to 1 Mo and 1 Si", "the_last_copy's_wavenumbers_cm-1": "111 160 268 321 363 1981", "structure_Å": "C 5.56 8.92 0.28; N 4.29 8.44 0.76; C 4.00 6.59 3.01; N 3.99 6.48 4.17; C 4.63 2.41 0.57; N 3.97 1.84 1.42; C 10.02 2.29 0.17; N 8.84 2.93 0.28; C 7.80 5.83 0.57; N 7.13 5.27 1.40; C 8.23 9.75 1.37; N 8.65 10.09 2.44; C 6.94 1.00 2.30; N 6.57 1.67 3.17; C 1.12 4.22 2.00; N 1.01 4.77 3.02; C 2.81 5.96 0.18; N 1.57 6.49 0.17; C 0.62 9.00 0.78; N 0.77 8.72 1.92"}}, {"copies": 12, "per_nm²": 11.2, "mean_of_all_copies_eV": {"rev-vdW-DF2": 2.66, "r²SCAN+rVV10": 2.98, "optB88-vdW": 2.5, "RPBE": 3.22}, "in_rev-vdW-DF2": {"copies_by_their_bonds": {"C to 1 Si": 6, "C to 1 Mo and 1 Si; N to 1 Si": 2, "C to 1 Mo and 2 Si; N to 2 Si": 1, "C to 1 Mo and 2 Si; N to 1 Mo and 1 Si": 1, "C to 2 Mo and 1 Si; N to 1 Mo and 1 Si": 1, "C to 1 Mo and 1 Si; N to 2 Si": 1}, "bonds_to_the_slab_Å": {"C–Mo": "2.01 to 2.26", "C–Si": "1.82 to 2.34", "N–Mo": "2.23 to 2.27", "N–Si": "1.73 to 1.87"}, "to_the_nearest_other_copy_Å": "2.63 to 3.03", "copies_under_a_slab_atom": 3, "mean_bader_charge_e": -1.33, "work_function_eV": 8.06, "largest_move_of_a_slab_atom_Å": 1.42, "the_last_copy_is_bonded": "C to 1 Si", "the_last_copy's_wavenumbers_cm-1": "116 153 320 366 419 2130", "structure_Å": "C 7.80 5.64 0.52; N 7.16 5.06 1.36; C 7.02 1.87 1.87; N 6.77 1.71 3.00; C 0.76 3.77 3.06; N 0.67 3.88 4.22; C 2.67 5.72 0.13; N 1.39 5.31 0.68; C 9.17 2.49 -0.12; N 9.78 3.55 0.39; C 1.51 8.26 0.05; N 0.39 8.75 0.59; C 3.72 6.71 2.80; N 3.40 6.66 3.92; C 2.61 9.84 2.37; N 2.54 9.93 3.53; C 7.00 8.71 1.73; N 6.87 7.96 2.61; C 4.47 9.27 -0.02; N 4.87 8.03 0.31; C 4.46 2.52 0.54; N 3.67 2.17 1.38; C -0.70 0.57 1.60; N 0.20 0.99 2.22"}}, {"copies": 14, "per_nm²": 13.1, "mean_of_all_copies_eV": {"rev-vdW-DF2": 2.65, "r²SCAN+rVV10": 2.95, "optB88-vdW": 2.49, "RPBE": 3.23}, "in_rev-vdW-DF2": {"copies_by_their_bonds": {"C to 1 Si": 7, "C to 1 Mo; N to 1 Si": 2, "C to 1 Mo and 2 Si; N to 2 Mo and 1 Si": 1, "C to 2 Si; N to 1 Si": 1, "C to 1 Mo and 1 Si; N to 1 Mo and 1 Si": 1, "C to 2 Mo and 1 Si; N to 1 Mo and 1 Si": 1, "C to 1 Mo and 2 Si; N to 2 Si": 1}, "bonds_to_the_slab_Å": {"C–Mo": "1.98 to 2.54", "C–Si": "1.82 to 2.43", "N–Mo": "2.23 to 2.37", "N–Si": "1.72 to 1.81"}, "to_the_nearest_other_copy_Å": "2.55 to 3.08", "copies_under_a_slab_atom": 2, "mean_bader_charge_e": -1.25, "work_function_eV": 8.09, "largest_move_of_a_slab_atom_Å": 1.65, "the_last_copy_is_bonded": "C to 1 Si", "the_last_copy's_wavenumbers_cm-1": "108 150 306 342 449 2139", "structure_Å": "C 8.31 7.65 2.56; N 7.78 7.53 3.59; C 8.54 9.59 0.28; N 9.42 10.32 -0.41; C 6.00 8.29 0.72; N 5.24 7.62 1.45; C 0.88 3.80 3.22; N 0.50 3.69 4.32; C 9.07 2.97 0.40; N 10.14 3.51 0.65; C 3.33 9.32 1.42; N 3.24 9.59 2.55; C 0.94 8.62 0.31; N 0.42 8.03 1.23; C 5.27 1.07 -0.13; N 4.46 1.78 0.49; C 7.76 5.60 0.46; N 7.22 5.01 1.35; C 3.41 6.21 3.11; N 2.83 6.16 4.12; C 5.10 3.38 2.54; N 4.50 2.85 3.40; C 2.77 5.94 0.23; N 1.49 5.45 0.71; C 7.79 0.73 2.25; N 7.72 1.51 3.12; C 1.89 1.04 1.66; N 1.11 0.59 2.40"}}, {"copies": 15, "per_nm²": 14.1, "mean_of_all_copies_eV": {"rev-vdW-DF2": 2.74, "r²SCAN+rVV10": 3.04, "optB88-vdW": 2.57, "RPBE": 3.35}, "in_rev-vdW-DF2": {"copies_by_their_bonds": {"C to 1 Si": 8, "C to 1 Mo and 1 Si; N to 1 Si": 1, "C to 2 Mo; N to 1 Mo and 1 Si": 1, "C to 2 Mo and 3 Si; N to 1 Mo and 2 Si": 1, "C to 1 Mo and 2 Si; N to 1 Mo and 2 Si": 1, "C to 1 Mo and 2 Si; N to 2 Si": 1, "C to 1 Mo; N to 1 Si": 1, "C to 1 Mo and 1 Si; N to 1 Mo and 1 Si": 1}, "bonds_to_the_slab_Å": {"C–Mo": "1.96 to 2.67", "C–Si": "1.81 to 2.42", "N–Mo": "2.24 to 2.47", "N–Si": "1.75 to 1.83"}, "to_the_nearest_other_copy_Å": "2.58 to 2.91", "copies_under_a_slab_atom": 3, "mean_bader_charge_e": -1.32, "work_function_eV": 8.22, "largest_move_of_a_slab_atom_Å": 1.67, "the_last_copy_is_bonded": "C to 1 Si", "the_last_copy's_wavenumbers_cm-1": "73 118 278 311 493 2188", "structure_Å": "C 4.18 2.38 0.45; N 3.36 1.92 1.22; C 6.55 8.90 1.86; N 6.11 7.97 2.41; C 6.88 2.07 2.08; N 6.80 2.15 3.24; C 1.54 7.96 -0.17; N 0.77 8.50 0.63; C 4.09 8.36 -0.77; N 4.98 7.34 -0.24; C 4.73 3.99 2.78; N 3.92 3.86 3.61; C -1.48 9.83 0.00; N -0.42 10.91 0.01; C 2.69 5.67 0.14; N 1.36 5.34 0.65; C 9.25 0.93 2.09; N 10.14 1.47 2.62; C 9.22 7.73 2.40; N 9.18 7.46 3.53; C 0.40 4.24 3.19; N 0.14 4.50 4.29; C 7.71 5.73 0.51; N 7.15 5.16 1.40; C 8.73 2.97 -0.01; N 9.70 3.61 0.45; C 3.62 9.99 1.82; N 3.70 10.13 2.97; C 3.36 7.07 2.52; N 2.59 7.24 3.39"}}, {"copies": 16, "per_nm²": 15.0, "mean_of_all_copies_eV": {"rev-vdW-DF2": 3.07, "r²SCAN+rVV10": 3.39, "optB88-vdW": 2.9, "RPBE": 3.66}, "in_rev-vdW-DF2": {"copies_by_their_bonds": {"C to 1 Si": 9, "C to 1 Mo; N to 1 Si": 2, "C to 1 Mo and 2 Si; N to 2 Si": 1, "C to 1 Mo and 3 Si; N to 1 Mo and 2 Si": 1, "C to 1 Mo and 1 Si; N to 1 Mo": 1, "C to 2 Si; N to 1 Mo and 1 Si": 1, "N to 1 Si": 1}, "bonds_to_the_slab_Å": {"C–Mo": "1.97 to 2.32", "C–Si": "1.83 to 2.22", "N–Mo": "2.27 to 2.32", "N–Si": "1.70 to 1.96"}, "to_the_nearest_other_copy_Å": "2.50 to 2.88", "copies_under_a_slab_atom": 2, "mean_bader_charge_e": -1.09, "work_function_eV": 8.87, "largest_move_of_a_slab_atom_Å": 1.41, "the_last_copy_is_bonded": "C to 1 Si", "the_last_copy's_wavenumbers_cm-1": "97 130 317 337 432 2187", "structure_Å": "C 6.86 2.38 2.15; N 6.75 2.76 3.24; C 2.38 5.90 -0.09; N 2.52 4.71 0.41; C 1.58 0.55 2.31; N 1.29 0.04 3.32; C 5.40 9.11 0.10; N 6.08 10.35 0.48; C 0.07 8.77 0.51; N 1.25 8.65 0.69; C 0.31 3.29 2.09; N -0.24 2.99 3.07; C 7.79 5.64 0.42; N 7.17 5.14 1.31; C 9.52 1.37 0.31; N 8.73 2.37 -0.05; C 3.35 7.35 2.20; N 2.52 7.34 3.02; C 0.33 5.95 1.34; N 0.43 5.85 2.50; C 8.57 0.29 4.13; N 8.62 0.16 2.95; C 5.87 7.70 2.80; N 6.12 7.77 3.94; C 8.83 7.68 2.56; N 8.96 7.59 3.71; C 4.40 2.45 0.43; N 3.64 2.08 1.28; C 3.46 9.94 1.51; N 3.75 10.29 2.59; C 4.59 4.57 2.45; N 3.94 4.39 3.40"}}], "denser_layers": "With 17 copies PET-MAD's relaxations left no such layer: two copies came within bonding distance (29 starts); one of the slab's atoms left its site (3 starts). DFT didn't try that count. ", "unevenness": "In rev-vdW-DF2 these counts lie above patches of a thinner and a denser layer: 10 (1.35 eV a cell), 12 (1.13 eV a cell). Either the copies gather into islands, or the denser layer rebuilds the face, or the cell or the search missed a lower arrangement.", "lower_structures": ["In rev-vdW-DF2, with 10 in the cell, a start in which one of the slab's atoms left its site ended 1.32 eV a cell lower, so that layer is at best metastable.", "In rev-vdW-DF2, with 12 in the cell, a start in which one of the slab's atoms left its site ended 2.19 eV a cell lower, so that layer is at best metastable.", "In rev-vdW-DF2, with 14 in the cell, a start in which one of the slab's atoms left its site ended 0.45 eV a cell lower, so that layer is at best metastable.", "In rev-vdW-DF2, with 16 in the cell, a start in which one of the slab's atoms left its site ended 5.19 eV a cell lower, so that layer is at best metastable."], "doubts": ["Some of these results are doubtful; see the notes after them."], "notes_on_the_results": {"doubts": ["With 1, 4, 6, 8, 9, 10, 12, 14, 15, 16 in the cell, atoms of the slab move by up to 1.7 Å, which the listed structures don't show. So those energies include a lifting of atoms or a rebuilding of the face, which wasn't searched for itself. They can lie several eV a cell above the lowest, so no further copy's energy is listed between such a row and the next."]}, "run_times": ["a search for a fragment's layers with the learned potential PET-MAD (100 atoms): 4,832 s on 16 vCPUs (Intel Xeon).", "anneals by molecular dynamics, and relaxations with a learned potential, and not DFT, 10 runs (62 to 92 atoms): 74 to 159 s each on one shared H100.", "relaxations with a learned potential, and not DFT, 10 runs (62 to 92 atoms): 1 to 4 s each on one shared H100.", "rev-vdW-DF2 relaxation of a slab in our DFT code, 41 runs (60 to 92 atoms): 34 to 591 s each on 16 vCPUs (AMD EPYC, Intel Xeon).", "rev-vdW-DF2 single point on a slab in our DFT code, with a search for lower electronic states, 12 runs (60 to 92 atoms): 21 to 523 s each on 16 vCPUs (AMD EPYC, Intel Xeon).", "r²SCAN+rVV10 single point on a slab in our DFT code, with a search for lower electronic states, 11 runs (60 to 92 atoms): 62 to 184 s each on 16 vCPUs (AMD EPYC, Intel Xeon).", "optB88-vdW single point on a slab in our DFT code, with a search for lower electronic states, 11 runs (60 to 92 atoms): 32 to 140 s each on 16 vCPUs (AMD EPYC, Intel Xeon).", "RPBE single point on a slab in our DFT code, with a search for lower electronic states, 11 runs (60 to 92 atoms): 19 to 130 s each on 16 vCPUs (AMD EPYC, Intel Xeon).", "rev-vdW-DF2 force constants of an adsorbate by finite differences in our DFT code, 10 runs (62 to 92 atoms): 118 to 379 s each on 16 vCPUs (AMD EPYC, Intel Xeon)."]}